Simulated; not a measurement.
{"formula": "MgWO4", "space_group": "P2/c", "property": "pair of antisites", "of": {"defect": "Mg and W on each other's sites", "charge": 0}, "method": {"name": "r²SCAN supercell, relaxed in a fixed cell", "program": "dft", "known_error": "It wasn't checked against measurement; in seven tests a larger cell changed it by up to 0.34 eV, and may change it by more where the two atoms aren't neighbours or leave their sites."}, "notes": ["Two nearby atoms of unlike elements, from among Mg and W, were exchanged in a supercell of 96 atoms that repeats every 11.0 Å, and all atoms were relaxed in the fixed cell.", "Only the neutral defect was calculated, though in a crystal with a gap a charged one may cost less.", "The values leave out spin–orbit coupling.", "The remaining notes are on the crystal's structure and ground state.", "In a wide-gap oxide of Ti, V, Nb, Ta, Mo or W, the gap in r²SCAN is typically 0 to 15% below the measured edge of absorption, by our tests."], "caution": "The crystal's structure or ground state is in some doubt; see the notes after the results.", "values": {"energy_to_exchange_two_nearby_atoms_eV": 4.34}, "structure": {"cell": {"a": 4.685, "b": 5.687, "c": 4.923, "beta": 90.5}, "sites": [["Mg", "2e", 0, 0.1712, 0.25], ["W", "2f", 0.5, 0.6827, 0.25], ["O", "4g", 0.243, 0.1229, 0.5995], ["O", "4g", 0.284, 0.3925, 0.0634]], "relaxed_in": "r²SCAN", "starting_structure": "a measured one from the Crystallography Open Database"}, "ground_state": {"method": "r²SCAN", "program": "dft", "energy_above_hull_meV_per_atom": 0, "magnetic_order": "none"}, "notes_on_the_results": {"notes": ["The cheapest pair is Mg–W (3.48 Å), whose exchange takes 4.34 eV.", "The mean distance to the atoms that were nearest to each site goes from 2.09 to 1.95 Å with W on Mg's site (6 O, which end at 1.76 to 2.13 Å) and from 1.85 to 2.06 Å with Mg on W's site (4 O). The distances that shorten by 0.4 Å or more, to under 3.6 Å, are 1 O–W from 3.27 to 2.25 Å, 1 Mg–W from 3.63 to 3.23 Å and 1 O–O from 2.94 to 2.52 Å. One O atom moves by 0.6 Å.", "The crystal's gap in r²SCAN is 3.80 eV, and the swap leaves 8.0 electrons in it, about 0.5 eV above the valence band, and 6.0 empty states in it, about 3.4 eV above the valence band. Further filled levels lie up to about 0.3 eV above the valence band.", "A learned potential (PET-OMat) gave DFT its first guesses, and found no other low minimum by pushing the atoms around this pair, leaving aside any in which it goes back. Also relaxed: Mg–W (3.63 Å), 0.66 eV higher; Mg–W (3.51 Å), 1.28 eV higher. A further pair was relaxed only with that potential, which puts Mg–W (3.73 Å) higher, though it can misrank them.", "The remaining notes are on the crystal's structure and ground state.", "Only estimates put some other structures of this formula higher, so one may still be lower. They rest partly on a stored DFT result in the DFT code's r²SCAN, and partly on a structure that a learned potential relaxed, and DFT didn't."]}, "run_times": {"this_property": ["The learned potential PET-OMat, relaxations of a supercell with an antisite pair (96 atoms, 4 defect positions): 1.9 min on 16 vCPUs (AMD EPYC).", "r²SCAN relaxation in a fixed cell, 4 runs (96 atoms, 9 k-points): from 2.4 min (4 steps) to 19 min (21 steps) on 16 vCPUs (AMD EPYC), summing to 37 min.", "r²SCAN single point, 7 runs (96 atoms): from 1.7 min to 4.7 min (both of those: 9 k-points, spin-polarised) on 16 vCPUs, summing to 19 min.", "r²SCAN single point, 2 runs (12 atoms): 3 s (72 k-points) and 5 s (128 k-points) on 4 vCPUs (AMD EPYC).", "Together these used 15 vCPU-hours.", "Its runs, timed or not, include those on the perfect crystal."]}}